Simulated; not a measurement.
{"formula": "K3Mn4F12", "space_group": "Im-3m", "property": "electric field gradients and quadrupole couplings", "method": {"name": "r²SCAN+U (U = 1.7 eV on Mn)", "program": "dft", "known_error": "In our tests on 74 crystals, none a known magnet or with a U, 83 quadrupole couplings lay typically 10% from the measured ones, but small ones can be far off, and in four salts with nearly degenerate d orbitals Fe's Mössbauer splittings were mostly 1.6 to 3 times too large."}, "notes": ["The gradients are for atoms at rest. Vzz is the tensor's principal value of largest size. A coupling is the size of eQVzz/h, for the isotope's tabulated quadrupole moment Q (Stone, IAEA, INDC(NDS)-0833, 2021).", "The gradients are those of the magnetic state, whose order, uneven filling of the orbitals or slight distortion can give a site a gradient or an asymmetry that the structure's symmetry forbids. Where it makes a site's atoms differ, the largest is given. An NQR line leaves out the hyperfine field of that order, which would split it.", "The remaining notes are on the crystal's structure and ground state.", "r²SCAN+U can choose the wrong magnetic order, or give one to a crystal that really has none."], "caution": "Some of these results are doubtful; see the notes after them.", "values": {"sites": {"K": {"Vzz_1e21_V_per_m2": 0.5, "asymmetry": 0.0, "isotope": "39K", "quadrupole_coupling_size_MHz": 0.736, "highest_NQR_line_MHz": 0.368}, "Mn": {"Vzz_1e21_V_per_m2": 0.94, "asymmetry": 0.0, "Vzz_axis": "along ⟨111⟩", "isotope": "55Mn", "quadrupole_coupling_size_MHz": 7.53, "highest_NQR_line_MHz": 2.26}, "F": {"Vzz_1e21_V_per_m2": 8.71, "asymmetry": 0.1}}}, "structure": {"cell": {"a": 8.222}, "sites": [["K", "6b", 0, 0.5, 0.5], ["Mn", "8c", 0.25, 0.25, 0.25], ["F", "24h", 0, 0.2574, 0.2574]], "relaxed_in": "r²SCAN+U (U = 1.7 eV on Mn)", "starting_structure": "a calculated one from the Alexandria database"}, "ground_state": {"method": "r²SCAN+U", "program": "dft", "energy_above_hull_meV_per_atom": 0, "magnetic_order": "ferromagnetic"}, "notes_on_the_results": {"notes": ["Among the atoms of Mn, Vzz lies along 4 different directions.", "By Löwdin's projections, Mn's d orbitals hold 5.09 electrons, and dxy + dx²−y² − (dxz + dyz)/2 − dz² is 0.00, with z along the axis of Vzz. These counts move charge from anions to cations, so they compare only between sites with like neighbours, and to about 0.03 electron. A positive imbalance makes Vzz more positive, but uneven p orbitals, which aren't counted, often outweigh it.", "At K and F, a coarser mesh of k-points may change the gradient by up to a quarter, or by 0.04 × 10²¹ V/m² where it is small.", "The remaining notes are on the crystal's structure and ground state.", "The electrons with a U may settle in several states, and this is the lowest that a search found in this cell.", "The crystal comes out as a metal with its U, which suits insulators: a U favours moments, and an order of charges or orbitals that would open a gap can be missed."]}, "run_times": {"this_property": ["r²SCAN+U single point with electric field gradients, 2 runs (19 atoms, spin-polarised): 30 s (7×7×7 k-mesh) and 43 s (9×9×9 k-mesh) on 16 vCPUs (Intel Xeon).", "r²SCAN+U single point (19 atoms, 8×8×8 k-mesh, spin-polarised): 37 s on 16 vCPUs (Intel Xeon).", "Together these used 29 vCPU-minutes."]}}